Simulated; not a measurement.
{"formula": "Ti2TaAl", "space_group": "Cmcm", "property": "electric field gradients and quadrupole couplings", "method": {"name": "r²SCAN", "program": "dft", "known_error": "In our tests on 74 crystals, 83 quadrupole couplings of various elements lay typically 10% from the measured ones, and within 25% four times in five, though small ones can be far off."}, "notes": ["The gradients are for atoms at rest. Vzz is the tensor's principal value of largest size. A coupling is the size of eQVzz/h, for the isotope's tabulated quadrupole moment Q (Stone, IAEA, INDC(NDS)-0833, 2021).", "Spin–orbit coupling is left out, which can move the gradients at and beside Ta. In our tests it moved some heavy elements' by next to nothing, and Bi's in Bi₂Se₃ by over half."], "caution": "Some of these results are doubtful; see the notes after them.", "values": {"sites": {"Ti": {"Vzz_1e21_V_per_m2": 3.1, "asymmetry": 0.27, "isotope": "49Ti", "quadrupole_coupling_size_MHz": 18.5, "highest_NQR_line_MHz": 3.94}, "Ta": {"Vzz_1e21_V_per_m2": 4.81, "asymmetry": 0.97, "isotope": "181Ta", "quadrupole_coupling_size_MHz": 369, "highest_NQR_line_MHz": 71.0}, "Al": {"Vzz_1e21_V_per_m2": -0.2, "asymmetry": 0.91, "Vzz_axis": "along b", "isotope": "27Al", "quadrupole_coupling_size_MHz": 0.724, "highest_NQR_line_MHz": 0.194}}}, "structure": {"cell": {"a": 6.083, "b": 9.448, "c": 4.647}, "sites": [["Ti", "8g", 0.2315, 0.0976, 0.25], ["Ta", "4c", 0, 0.3638, 0.25], ["Al", "4c", 0, 0.8338, 0.25]], "relaxed_in": "r²SCAN", "starting_structure": "a guess, made by putting other elements into another crystal's structure, and relaxing or resizing it with learned potentials"}, "ground_state": {"method": "r²SCAN", "program": "dft", "energy_above_hull_meV_per_atom": 11, "magnetic_order": "none"}, "notes_on_the_results": {"notes": ["By Löwdin's projections, Al's p orbital along the axis of Vzz holds 0.91 electrons, and the two across it 0.91 each on average. These counts move charge from anions to cations, so they compare only between sites with like neighbours, and to about 0.03 electron. In our tests an imbalance of under 0.2 electron followed the gradient poorly.", "At Ti and Ta, a coarser mesh of k-points may change the gradient by up to a quarter, or by 0.04 × 10²¹ V/m² where it is small.", "Where the asymmetry is near 1, Vzz's sign and axis say little."]}, "run_times": {"this_property": ["r²SCAN single point with electric field gradients, 2 runs (8 atoms): 9 s (1,584 k-points) and 14 s (2,970 k-points) on 16 vCPUs (AMD EPYC).", "r²SCAN single point (8 atoms, 672 k-points): 19 s on 4 vCPUs (AMD EPYC).", "Together these used 7.4 vCPU-minutes."]}}